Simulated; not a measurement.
{"formula": "Sr2Pt3Cu", "space_group": "R-3m", "property": "optical response and colour of a metal", "method": {"name": "r²SCAN", "program": "dft", "known_error": "In our tests on 21 metals, its reflectance near 633 nm missed the measured one by 4 percentage points in the median, but by 19 to 28 in copper, TiN and AuAl₂, and in an earlier test by 38 in VN."}, "notes": ["The spectrum is that of independent particles, without local fields or spin–orbit coupling. The free electrons' damping isn't calculated, but taken as 0.1 eV. The transitions between bands are smeared by 0.1 eV, and their lifetimes, which would smooth peaks and dips, are left out.", "A reflectance is a flat surface's at normal incidence, and the colour is that of its mirror reflection in daylight. They and ε are means over polarisations. The film is free-standing and has that mean ε, and the sunlight is AM1.5G. The sphere is far smaller than the wavelength, and a value for a range is a mean over photon energy.", "The lowest plasmon is taken as the first energy at which ε₁ rises through zero with an ε₂ under 2, or under 5 if that zero is sharp. The strongest peak of energy loss can lie far higher. Over 8 eV ε₁ often grazes zero, so the plasmon can be many eV wide, and another zero could have counted. Its energy hasn't been tested against measurement."], "values": {"unscreened_plasma_energy_of_free_electrons_eV": 4.16, "least_unscreened_plasma_energy_over_polarisations_eV": 3.93, "polarisation_of_plasmon_and_onset": "none, as they are those of the mean ε", "lowest_plasmon_eV": 21.86, "interband_onset_eV": null, "reflectance_percent": {"450 nm": 51, "550 nm": 57, "633 nm": 56, "650 nm": 56}, "permittivity_at_633_nm": {"ε1": -1.4, "ε2": 21}, "interband_ε2": {"0.5 eV": 26, "0.75 eV": 24, "1 eV": 31, "1.25 eV": 30, "1.5 eV": 23, "2 eV": 21, "3 eV": 9.4, "5 eV": 5.4}, "plasmonic_quality_−ε1/ε2_at_633_nm": 0.06, "colour_CIELAB": {"L*": 80, "a*": -2, "b*": 5, "C*": 6}, "sunlight_absorbed_by_an_opaque_piece_percent": 43, "daylight_through_a_10_nm_film_percent": 25, "width_of_hyperbolic_range_eV": 0.0, "absorption_of_a_small_sphere_in_water_um2_per_um3": {"400 to 700 nm": 19, "700 to 1350 nm": 5.6}, "mean_interband_ε2_from_800_to_2500_nm": 27}, "structure": {"cell": {"a": 5.595, "c": 12.919}, "sites": [["Sr", "6c", 0, 0, 0.3749], ["Pt", "9d", 0.5, 0, 0.5], ["Cu", "3a", 0, 0, 0]], "relaxed_in": "r²SCAN", "starting_structure": "a guess, made by putting other elements into another crystal's structure, and relaxing or resizing it with learned potentials"}, "ground_state": {"method": "r²SCAN", "program": "dft", "energy_above_hull_meV_per_atom": 9, "magnetic_order": "none"}, "notes_on_the_results": {"notes": ["The free electrons' plasma energy is 4.16 eV (4.3 across c and 3.9 along c). The mean ε₁ first rises through zero at 0.79 eV, but with an ε₂ of 28 that is too damped to count as a plasmon. The lowest zero that is sharp, or has little loss, is the plasmon at 21.86 eV. By axis, the lowest plasmons are: none under 8 eV (a zero at 0.83 eV is too damped) across c and 7.13 eV (a zero at 0.72 eV is too damped) along c.", "Up to 8 eV, the mean ε₂ of the transitions between bands has a local peak of 35 at 1.1 eV. It is already over 1 at 0.3 eV, the lowest energy that is looked at, so no onset is given. A clear window, in which it stays under 1 just above the plasmon, is looked for only where the plasmon lies under 5 eV.", "At 633 nm, by axis, ε is −3.5 + 21i across c and 2.9 + 22i along c. Depending on the polarisation, it reflects 58% across c and 53% along c, a contrast of 4 points by the unrounded values.", "The absorption of a small sphere of it in water has no strong, clear peak between 0.5 and 5 eV, but rises to 73 μm² per μm³ by 5 eV. The sphere's plasmon needs ε₁ near −3.5 and a small ε₂.", "From 3.89 eV to 6.00 eV, ε₁ is negative for one polarisation and positive for another, and that is the widest of several such stretches. But to count as hyperbolic it has to be larger in size than ε₂ in both, and no such range is 0.05 eV wide. Within that stretch it comes nearest at 5.04 eV, where ε is −0.94 + 5.1i across c and 1.5 + 6.1i along c."]}, "run_times": {"this_property": ["r²SCAN single point with independent-particle optics (6 atoms, 8×8×8 k-mesh, 60 empty bands, k·p interpolation between the k-points): 6.8 min on 4 vCPUs (AMD EPYC)."]}}